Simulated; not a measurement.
{"subject": "Diffusion of one W adatom on two layers of pseudomorphic Ru on Rh(111)", "series": ["Adatoms on two layers of pseudomorphic Ru on Rh(111), in which the adatom changes", "W adatoms on Rh(111), with a pseudomorphic cap beneath them, in which the cap changes"], "substrate": "The cell has Rh₄₈Ru₃₂ and one adatom, in 10.69 × 10.69 Å at 60°, and is 24.1 Å high. It was cut from the fcc crystal (a = 3.780 Å in PBEsol), with close-packed rows along x, and its lowest 32 atoms are held. The added element's arrangement is a chosen model, begun on the sites that continue the metal's own stacking, and wasn't compared with others, such as mixed, clustered or misfitted ones. The clean slab was relaxed in each semilocal method, also from one random shake, which found nothing lower by over 0.02 eV. No other reconstruction was tried, whatever the real face does.", "method": {"PBEsol": "Plane-wave PAW in the DFT code, with a cutoff of 420 eV (the middle of a smooth one), 3 × 3 k-points centred on Γ, Gaussian smearing of 0.15 eV extrapolated to zero, and a dipole correction. Sites and saddles were run without spin, unless a test of each found a lower magnetic state. Each site and saddle is converged to 0.03 eV/Å on DFT's own forces, and each saddle's DFT curvature along its path is negative or nearly zero, unless a doubt says otherwise. Forces had an SCF tolerance of 1e-6 eV an atom, which is looser than the default. Each energy had the default, and the program's search for lower electronic states. In a magnetic slab that search keeps the order of the slab's moments.", "r²SCAN+rVV10": "Converged in the same way at its own lattice constant (+0.2%), with a cutoff of 450 eV. Its points began at PBEsol's, and it had no search of its own for other sites or paths.", "RPBE": "Converged in the same way at its own lattice constant (+1.9%), with a cutoff of 420 eV. Its points began at PBEsol's, and it had no search of its own for other sites or paths.", "search": "The learned potential PET-MAD-S v1.6.0 and then PET-OMAD-S v1.0.0, corrected to this case's 11 PBEsol points, proposed the structures. From 6 unlike places it found 2 sites and traced 2 paths between sites, and 1 exchange with one surface atom, of which DFT followed the lowest if it came within about 0.6 eV of the hops. Every energy here is DFT's, but which sites a saddle joins, and the stability of each point in other directions, rest on that corrected potential. An exchange that DFT didn't follow can still end far below the adatom's lowest site.", "left_out": "The energies have no zero-point or thermal part, and no spin–orbit coupling. The cell is neutral, and the surface has no defects but those named."}, "known_errors": ["No measurement on a strained, capped, alloyed or partly covered metal was compared. Against 87 measured barriers on flat faces, mostly of metals, r²SCAN+rVV10's median error is 26% (0.08 eV), more often too high than too low, which misses our mark of 20%. Between cases that share an adatom or a substrate and differ by over 0.1 eV, it has the right order in 169 of 186 pairs, with a mean error of 47% of the mean difference. The measurements have errors too, and those of different laboratories sometimes differ severalfold. On the 67 that all three have, the median errors are 25% in r²SCAN+rVV10, 26% in PBEsol and 19% in RPBE.", "Against 26 measured adsorption energies of metal atoms, nearly all on metals, r²SCAN+rVV10's median error is 26% (0.53 eV; always guessing the measured median gives 15%), and it binds too strongly in 21. That misses our mark of 10%.", "A harder search from other starts, begun on another potential, was made for 24 random cases of this sort. It changed none of 31 barriers by over 0.03 eV, and 2 more had a value in only one of the searches. Rearranged structures are only met by chance, and it met one over 0.1 eV below the usual search's lowest in 1 of those cases. In one its lowest site was 1.6 eV (20%) higher.", "In 15 random cases on flat metals, two more layers with a finer k-mesh and more vacuum changed barriers by a mean of 0.01 eV (2% of their mean size) and at most 0.03 eV, and adsorption energies by a mean of 0.04 eV (1% or less of their mean size) and at most 0.14 eV. In 1 case the larger cell gave no barrier. In one more the two cells' lowest sites were unlike structures, 2.8 eV apart.", "In 11 random cases on flat metals, a wider cell changed barriers by a mean of 0.01 eV (3% of their mean size) and at most 0.07 eV, and adsorption energies by a mean of 0.04 eV (1% of their mean size) and at most 0.11 eV. In one more the two cells' lowest sites were unlike structures, 1.1 eV apart."], "meanings": "An adsorption energy is from the clean slab and the free atom, and is negative where the atom binds. A barrier for hopping is the highest saddle on the lowest route that was found from the adatom's lowest site to a copy of it, less that site's energy. A structure counts as rearranged, and not as a site, if an atom of the slab has left its place, or if the adatom lies over 2 Å below where it would touch the slab from above (by covalent radii).", "doubts": ["Some of these results are doubtful; see the notes after them."], "energies_eV": {"barrier for hopping, in the easiest direction": {"PBEsol": 0.645, "r²SCAN+rVV10": 0.667, "RPBE": 0.602}, "adsorption energy": {"PBEsol": -7.434, "r²SCAN+rVV10": -6.588, "RPBE": -6.121}}, "agreement_between_methods": ["The barrier for hopping spans 0.065 eV among these 3 methods, or 10% of their mean size.", "The adsorption energy spans 1.313 eV among these 3 methods, or 20% of their mean size.", "They agree on the sign of each energy that more than one of them gives."], "rates_per_second": {"about": "At 25, 100, 250 and 400 °C, for crossing one copy of that saddle from the site that its barrier counts from, by transition-state theory with no tunnelling or recrossing. Every method takes PBEsol's prefactors, which treat the adatom alone, on a held slab, as a quantum harmonic oscillator. The prefactors haven't been checked against measurements, and an error of 0.1 eV in a barrier changes a rate 49-fold at 25 °C and 5.6-fold at 400 °C.", "hopping, in the easiest direction": {"prefactor": "2.4e12, 2.4e12, 2.4e12, 2.4e12 (from vibrations of 2.9, 2.9 and 5.8 THz at the site, and 3.5 and 5.6 THz across the saddle)", "PBEsol": "3.1e1, 4.7e3, 1.5e6, 3.6e7", "r²SCAN+rVV10": "1.3e1, 2.4e3, 9.1e5, 2.5e7", "RPBE": "1.6e2, 1.8e4, 3.9e6, 7.6e7", "fastest_over_slowest": "13, 7.5, 4.2, 3.1"}}, "routes_in_PBEsol": {"barrier for hopping, in the easiest direction": "Routes of this height span the whole plane. On the corrected potential one of them has 2 moves, of 1.5 and 1.5 Å, and advances by (-2.7, 0.0) Å."}, "sites_and_saddles_in_PBEsol": {"lowest site": {"place": "an hcp hollow (above an atom of the second layer)", "nearest_neighbours_A": "3 Ru at 2.34", "height_over_the_clean_slab's_outermost_atom_A": 1.73, "most_displaced_atom_of_the_slab": "Ru, by 0.14 Å", "adatom's_Bader_charge_e": 0.46, "adatom's_Hirshfeld_moment_muB": 0.0, "change_in_the_work_function_eV": -0.61, "atoms_around_the_adatom_A": "W 0.00 0.00 0.00; Ru 0.00 -1.66 -1.65; Ru 1.43 0.83 -1.65; Ru -1.43 0.83 -1.65; Ru 2.69 -1.55 -1.72; Ru -2.69 -1.55 -1.72; Ru 0.00 3.10 -1.72; Ru 0.00 0.00 -3.83"}, "saddle of the hop": {"energy_over_the_lowest_site_eV": 0.645, "place": "0.3 Å from a bridge", "nearest_neighbours_A": "2 Ru at 2.27, 1 Ru at 2.59", "height_over_the_clean_slab's_outermost_atom_A": 1.72, "most_displaced_atom_of_the_slab": "Ru, by 0.18 Å", "adatom's_Bader_charge_e": 0.44, "adatom's_Hirshfeld_moment_muB": 0.0, "change_in_the_work_function_eV": -0.58, "adatom's_rough_share_of_the_motion_along_the_path": 0.84, "atoms_around_the_adatom_A": "W 0.00 0.00 0.00; Ru -0.99 -1.17 -1.68; Ru 0.52 1.44 -1.68; Ru 1.77 -1.02 -1.59; Ru -2.25 1.30 -1.66; Ru 3.13 1.31 -1.71; Ru 0.43 -3.36 -1.71; Ru -0.91 0.52 -3.79; Ru -0.92 3.64 -1.73; Ru -3.61 -1.02 -1.73"}, "other site 1": {"energy_over_the_lowest_site_eV": 0.556, "place": "an fcc hollow (above no atom of the second layer)", "nearest_neighbours_A": "3 Ru at 2.33", "height_over_the_clean_slab's_outermost_atom_A": 1.76, "most_displaced_atom_of_the_slab": "Ru, by 0.16 Å", "adatom's_Bader_charge_e": 0.48, "adatom's_Hirshfeld_moment_muB": 0.0, "change_in_the_work_function_eV": -0.57, "atoms_around_the_adatom_A": "W 0.00 0.00 0.00; Ru -1.43 -0.83 -1.65; Ru 0.00 1.65 -1.65; Ru 1.43 -0.83 -1.65; Ru -2.69 1.55 -1.74; Ru 2.69 1.55 -1.74; Ru 0.00 -3.11 -1.74; Ru 0.00 -1.54 -3.82; Ru -1.33 0.77 -3.82; Ru 1.33 0.77 -3.82"}}, "clean_surface": {"work_function_eV": {"PBEsol": 5.03, "r²SCAN+rVV10": 5.01, "RPBE": 4.71}, "top_layer's_d_band_centre_from_the_Fermi_level_eV": {"PBEsol": {"Ru": -1.55}}, "largest_Hirshfeld_moment_of_an_atom_muB": {"PBEsol": 0.0, "r²SCAN+rVV10": 0.52, "RPBE": 0.0}}, "free_atom": {"moment_muB": {"PBEsol": 6.0, "r²SCAN+rVV10": 6.0, "RPBE": 6.0}, "note": "Each is that method's lowest state, while the real atom has 4 unpaired electrons (by ASE's table)."}, "notes_on_the_results": {"doubts": ["The clean slab is magnetic in r²SCAN+rVV10 (up to 0.52 μB on an atom), but not in PBEsol and RPBE. That magnetism may be an error of the functional, which its values then carry."]}, "run_times": ["r²SCAN+rVV10 relaxation of a bulk metal in the DFT code (1 atoms): 9 s on 8 vCPUs (AMD EPYC).", "r²SCAN+rVV10 relaxation of a clean slab (80 atoms): 1,575 s on 16 vCPUs (AMD EPYC).", "PBEsol relaxation of a bulk metal in the DFT code (1 atoms): 8 s on 8 vCPUs (AMD EPYC).", "PBEsol relaxation of a clean slab, 2 runs (80 atoms): 64 to 502 s each on 16 vCPUs (AMD EPYC).", "search for sites and paths on the learned potential PET-MAD-S v1.6.0 (81 atoms): 256 s on 8 vCPUs (AMD EPYC).", "PBEsol single points that steer the search in the DFT code, 3 runs (81 atoms): 59 to 263 s each on 16 vCPUs (AMD EPYC, AMD EPYC 9755, Intel Xeon 6975P-C).", "search for sites and paths on the learned potential PET-OMAD-S v1.0.0, corrected to the DFT points so far, 3 runs (81 atoms): 111 to 231 s each on 8 vCPUs (AMD EPYC).", "PBEsol points that settle a minimum, and its search for lower states, in the DFT code, 2 runs (81 atoms): 419 to 528 s each on 16 vCPUs (AMD EPYC, Intel Xeon).", "PBEsol points that settle a saddle, and its search for lower states, in the DFT code (81 atoms): 757 s on 16 vCPUs (Intel Xeon).", "PBEsol single point of a clean slab, with the search for lower states, in the DFT code (80 atoms): 457 s on 16 vCPUs (AMD EPYC).", "PBEsol states of a free atom in the DFT code (1 atoms): 13 s on 8 vCPUs (AMD EPYC).", "PBEsol single points for the adatom's vibrations in the DFT code, 2 runs (81 atoms): 311 to 319 s each on 16 vCPUs (AMD EPYC 9755).", "r²SCAN+rVV10 single point of a clean slab, with the search for lower states, in the DFT code (80 atoms): 581 s on 16 vCPUs (Intel Xeon).", "r²SCAN+rVV10 states of a free atom in the DFT code (1 atoms): 31 s on 8 vCPUs (AMD EPYC).", "r²SCAN+rVV10 points that settle a minimum, and its search for lower states, in the DFT code (81 atoms): 698 s on 16 vCPUs (AMD EPYC).", "r²SCAN+rVV10 points that settle a saddle, and its search for lower states, in the DFT code (81 atoms): 981 s on 16 vCPUs (Intel Xeon).", "RPBE relaxation of a bulk metal in the DFT code (1 atoms): 8 s on 8 vCPUs (AMD EPYC).", "RPBE relaxation of a clean slab, 2 runs (80 atoms): 124 to 549 s each on 16 vCPUs (AMD EPYC, Intel Xeon).", "RPBE single point of a clean slab, with the search for lower states, in the DFT code (80 atoms): 344 s on 16 vCPUs (AMD EPYC).", "RPBE states of a free atom in the DFT code (1 atoms): 13 s on 8 vCPUs (AMD EPYC).", "RPBE points that settle a minimum, and its search for lower states, in the DFT code (81 atoms): 490 s on 16 vCPUs (AMD EPYC).", "RPBE points that settle a saddle, and its search for lower states, in the DFT code (81 atoms): 1,423 s on 16 vCPUs (Intel Xeon)."]}